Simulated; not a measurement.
{"formula": "MgCdTe2", "space_group": "P3m1", "property": "electronic permittivity and Born charges", "method": {"name": "HSE06 perturbation theory, with the ions held, on the structure from r²SCAN+rVV10", "program": "dft", "known_error": "In our tests of HSE06 on 19 crystals without moments, the electronic permittivity was typically 2% from the measured one, and at worst 35% too low."}, "notes": ["Those differ slightly, which adds to the error of any difference between the runs, and can by itself fail a check.", "The indices and the reflectance, at normal incidence, hold well below the gap and above the vibrations, and the polarisability is by Clausius and Mossotti's relation. A single permittivity is a mean over directions, and the single index and the reflectance follow from the mean electronic permittivity. The principal indices are listed lowest first, and the birefringence is their spread.", "Tensors have x along a and y in the plane of a and b, and a Born tensor is that of the atom at its site's listed position, with a row for each direction of the field. An element's sites are numbered in the structure's order.", "The structure's stability wasn't tested in HSE06.", "The values leave out spin–orbit coupling.", "The remaining notes are on the crystal's structure and ground state.", "The gap in r²SCAN+rVV10 is typically 20 to 30% too narrow, by our tests.", "With spin–orbit coupling a gap in r²SCAN+rVV10 is usually too narrow, so it needn't be nearer the real one than the gap without."], "structure": {"cell": {"a": 4.584, "c": 7.483}, "sites": [["Mg", "1a", 0, 0, 0], ["Cd", "1b", "1/3", "2/3", 0.4951], ["Te", "1a", 0, 0, 0.6266], ["Te", "1b", "1/3", "2/3", 0.1175]], "relaxed_in": "r²SCAN+rVV10", "starting_structure": "a calculated one from the Alexandria database"}, "values": {"electronic_permittivity": 5.87, "refractive_index": 2.42, "principal_refractive_indices": [2.421, 2.421, 2.426], "birefringence": 0.005, "reflectance_below_the_gap": 0.173, "electronic_polarisability_Å3_per_formula_unit": 20.1, "electronic_permittivity_tensor": [[5.86, 0, 0], [0, 5.86, 0], [0, 0, 5.89]], "born_charges_e": [{"site": "Mg", "mean": 1.94, "tensor": [[1.85, 0, 0], [0, 1.85, 0], [0, 0, 2.13]]}, {"site": "Cd", "mean": 2.13, "tensor": [[2.16, 0, 0], [0, 2.16, 0], [0, 0, 2.06]]}, {"site": "Te1", "mean": -2.12, "tensor": [[-2.13, 0, 0], [0, -2.13, 0], [0, 0, -2.1]]}, {"site": "Te2", "mean": -1.95, "tensor": [[-1.88, 0, 0], [0, -1.88, 0], [0, 0, -2.09]]}]}, "ground_state": {"method": "r²SCAN+rVV10", "program": "dft", "energy_above_hull_meV_per_atom": 4, "magnetic_order": "none"}, "run_times": {"this_property": ["HSE06 single point (4 atoms, 36 k-points): 9 s on 16 vCPUs (AMD EPYC).", "HSE06 DFPT permittivity and Born charges with their ground state (4 atoms, 36 k-points): 2.2 min on 16 vCPUs (AMD EPYC).", "HSE06 DFPT permittivity and Born charges with their ground state (4 atoms, 144 k-points, 600-point k-mesh for the field's response in a reduced basis, 18-point k-mesh for the exact exchange in that response): 5.1 min on 32 vCPUs (AMD EPYC).", "r²SCAN DFPT permittivity and Born charges with their ground state (4 atoms, 36 k-points): 17 s on 4 vCPUs (AMD EPYC).", "r²SCAN DFPT permittivity and Born charges with their ground state (4 atoms, 144 k-points, 144-point k-mesh for the density and further k-points of its own for the field's response): 47 s on 4 vCPUs (AMD EPYC).", "Together these used 3.4 vCPU-hours."]}}